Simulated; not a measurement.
{"formula": "Tl2GeSe3", "space_group": "P-1", "property": "point defect", "of": {"defect": "interstitial H"}, "method": {"name": "r²SCAN+rVV10 supercell at one k-point, searched from several starting structures in PBEsol, corrected for its size, and set against HSE06's band edges", "program": "VASP 6.6.1, with our DFT code for the band edges and the permittivity, and pydefect 0.10.1 for the correction", "known_error": "Hydrogen's levels were 0.07 eV from measured ones on average in eight semiconductors; formation energies were 0.5 eV off for Schottky and Frenkel pairs, nearly all in halides, and a like calculation of neutral oxygen vacancies was 0.8 eV off."}, "notes": ["Charges from +1 to −1 were calculated, in a supercell of 48 atoms whose images lie 11.2 Å apart. There, at one mean-value k-point, away from Γ, VASP relaxed twelve defect structures with PBEsol, and then, with r²SCAN+rVV10, the best at each charge that the defect held. A relaxation stops, often at its first step in the second functional, once it is predicted to gain under 4 meV more in the first or 8 meV in the second, and that gain is counted. One that runs out of steps may have up to 50 meV left. The size correction (after Kumagai and Oba) uses a static permittivity of 15 to 28 by axis.", "H₂ is taken as no richer than at 1000 K and 1 bar, and all else is at 0 K.", "Only its likeliest places were calculated, so a lower one may have been missed. Only the nearest neighbours are listed, so longer bonds may be left out.", "The remaining notes are on the crystal's structure and ground state.", "The gap in r²SCAN+rVV10 is typically 20 to 30% too narrow, by our tests."], "values": {"host_band_gap_eV": 1.6, "stable_charges": [1, -1], "transition_levels": [{"charges": "+1/-1", "above_valence_band_eV": 0.83, "below_conduction_band_eV": 0.77}], "formation_energy_with_fermi_level_at_valence_band_top_eV": {"+1": 0.56, "-1": 2.22}, "formation_energy_with_fermi_level_in_mid_gap_eV": 1.36, "growth_for_these_energies": {"favours_the_defect": "most", "chemical_potentials_from_elements_at_0_K_eV": {"H": -0.71}, "in_equilibrium_with": ["H₂ gas at 1000 K and 1 bar"]}}, "structure": {"cell": {"a": 6.893, "b": 6.885, "c": 8.728, "alpha": 91.09, "beta": 110.97, "gamma": 113.61}, "sites": [["Tl", "2i", 0.1126, 0.4422, 0.3322], ["Tl", "2i", 0.2503, 0.1778, 0.8938], ["Ge", "2i", 0.4318, 0.0483, 0.3126], ["Se", "2i", 0.2245, 0.9656, 0.4932], ["Se", "2i", 0.2357, 0.7755, 0.0794], ["Se", "2i", 0.4842, 0.6025, 0.7353]], "relaxed_in": "r²SCAN+rVV10", "starting_structure": "a calculated one from the Materials Project"}, "ground_state": {"method": "r²SCAN+rVV10", "program": "our DFT code", "energy_above_hull_meV_per_atom": 0, "magnetic_order": "none"}, "notes_on_the_results": {"notes": ["Aligned by the mean electrostatic potential, HSE06's valence-band top lies 0.14 eV below r²SCAN+rVV10's, and its conduction-band bottom 0.21 eV above r²SCAN+rVV10's, whose gap is 1.25 eV with the supercell's settings. These values leave out spin–orbit coupling, which narrows the ground state's gap by 0.04 eV. Unless it is said below, a deep level stays put while those edges move, so its depth changes by that edge's shift.", "The level (+1/−1) takes more than one electron at once (negative U), and there the charge 0 lies 0.75 eV higher by a hydrogen-like estimate.", "At a charge of +1, it has 1 Se at 1.48 Å. At a charge of −1, it has 1 Ge at 1.58 Å, and one Ge atom has moved 1.1 Å towards it."]}, "run_times": {"this_property": ["Our DFT code, r²SCAN single point (12 atoms, 36 k-points): 15 s on 4 vCPUs (AMD EPYC).", "Our DFT code, r²SCAN single point (12 atoms, 120 k-points): 12 s on 16 vCPUs (AMD EPYC).", "Our DFT code, r²SCAN single point with band energies, 3 runs (12 atoms, 36 k-points): from 11 s (bands at 75 k-points) to 15 s (bands at 106 k-points) on 16 vCPUs (AMD EPYC), summing to 39 s.", "Our DFT code, HSE06 single point with band energies (12 atoms, 48 k-points, bands at 5 k-points): 2.6 min on 32 vCPUs (Intel Xeon).", "Our DFT code, r²SCAN single point with band energies (12 atoms, 60 k-points, bands at 4 k-points): 34 s on 4 vCPUs (Intel Xeon).", "Our DFT code, r²SCAN DFPT Γ-point phonons, permittivity and Born charges with their ground state (12 atoms, 80 k-points, 180-point k-mesh for the density and further k-points of its own for the field's response): 2.4 min on 16 vCPUs (AMD EPYC).", "Our DFT code, r²SCAN DFPT Γ-point phonons with their ground state (12 atoms, 280 k-points): 3.2 min on 16 vCPUs (AMD EPYC).", "pydefect, finite-size charge corrections, 12 runs: 2 to 3 s each on 4 vCPUs (Intel Xeon), summing to 29 s.", "Its runs, timed or not, include those on the perfect crystal, and any on an element, but not those behind its hull of competing phases."]}}